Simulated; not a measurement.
{"formula": "Rb2TeO3", "space_group": "C2/m", "property": "spin–orbit splittings at the band edges", "method": {"name": "r²SCAN with spin–orbit coupling", "program": "dft", "known_error": "In our tests on 11 semiconductors with no atom heavier than tellurium, r²SCAN's split-off energies were typically 5% under the measured ones (in Carrier and Wei, arXiv:cond-mat/0403409), while its gaps are usually too narrow, and its spin splittings have had only one test against measurement (Sakano et al., arXiv:1205.3005)."}, "notes": ["The bands, and so the gap, were made self-consistent with spin–orbit coupling, with no atom moved.", "The crystal has an inversion, which with time reversal keeps every level twofold, so no band's spins are split.", "Coordinates of k are in the reciprocal axes of the conventional cell.", "The remaining notes are on the crystal's structure and ground state.", "A real form can lie above another if it is made at high pressure or temperature. DFT can also misrank two forms, as r²SCAN puts rutile above anatase, and hcp Co above bcc.", "The gap in r²SCAN is typically 20 to 30% too narrow, by our tests."], "caution": "The crystal's structure or ground state is in some doubt; see the notes after the results.", "structure": {"cell": {"a": 11.636, "b": 6.448, "c": 7.506, "beta": 93.78}, "sites": [["Rb", "2a", 0, 0, 0], ["Rb", "2c", 0, 0, 0.5], ["Rb", "4i", 0.3187, 0, 0.3663], ["Te", "4i", 0.3353, 0, 0.8452], ["O", "4i", 0.1822, 0, 0.7594], ["O", "8j", 0.1095, 0.2775, 0.2812]], "relaxed_in": "r²SCAN", "starting_structure": "a calculated one from the Materials Project"}, "values": {"r²SCAN_gap_without_the_coupling_eV": 3.96, "r²SCAN_gap_with_the_coupling_eV": 3.96, "valence_top_at": "zone-boundary point k = (0.5, 0.5, −0.5)", "conduction_bottom_at": "near k = (0, 0.58, 0)", "valence_spin_splitting_meV": 0, "valence_spin_splitting_coefficient_α_eV_Å": 0, "conduction_spin_splitting_meV": 0, "conduction_spin_splitting_coefficient_α_eV_Å": 0}, "ground_state": {"method": "r²SCAN", "program": "dft", "energy_above_hull_meV_per_atom": 11, "magnetic_order": "none"}, "notes_on_the_results": {"notes": ["Without the coupling, neither edge is a threefold level that lies clear of the other bands, so no split-off energy is given.", "The remaining notes are on the crystal's structure and ground state.", "The crystal lies 11 meV per atom above another structure of this formula, one built by analogy with a form of K₂TeO₃, in space group P-3."]}, "run_times": {"this_property": ["r²SCAN+SOC single point with band energies (12 atoms, 36 k-points, with a search for the band edges over many further k-points): 14 s on 16 vCPUs (AMD EPYC)."]}}